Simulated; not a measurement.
{"formula": "CsLiCeTe3", "space_group": "P2_1/m", "property": "refractive index and optical absorption", "method": {"name": "r²SCAN+rVV10 by independent particles, moved to HSE06's gap, without excitons, local fields, phonons or spin–orbit coupling", "program": "dft", "known_error": "In our tests on 54 crystals with direct gaps over 1.2 eV, it missed the refractive index measured below the gap by 3% on average, while Abbe numbers were about a quarter too high, and absorption near the edge was often only half the measured."}, "notes": ["If p, d or f levels of Te form a band edge, spin–orbit coupling mixes them, which can brighten a weak or forbidden transition, though not one that parity forbids, and can shrink the spread between polarisations. r²SCAN+rVV10 misplaces the f levels of Ce, so the transitions from or to them are unreliable.", "The onsets share the error of HSE06's gap. In our three tests on gaps that end in an empty f level, HSE06 without spin–orbit coupling lay 0 to 1.1 eV above the measured optical gap.", "The remaining notes are on the crystal's structure and ground state.", "r²SCAN leaves the 4f electron of trivalent Ce at the Fermi level, which can make an insulator a metal. A partly filled 4f shell has several states in r²SCAN, and a calculation can end in one that is up to 0.1 eV per atom above the lowest.", "Without spin–orbit coupling, a narrow gap in r²SCAN+rVV10 of a compound of Sb, Te, Hg or Tl can be too wide as well as too narrow.", "With spin–orbit coupling a gap in r²SCAN+rVV10 is usually too narrow, so it needn't be nearer the real one than the gap without."], "caution": "Some of these results are doubtful; see the notes after them.", "structure": {"cell": {"a": 9.892, "b": 4.611, "c": 10.637, "beta": 108.97}, "sites": [["Cs", "2e", 0.2192, 0.25, 0.264], ["Li", "2e", 0.0799, 0.25, 0.5993], ["Ce", "2e", 0.6843, 0.25, 0.1507], ["Te", "2e", 0.1191, 0.25, 0.8728], ["Te", "2e", 0.5271, 0.25, 0.8446], ["Te", "2e", 0.7897, 0.25, 0.4482]], "relaxed_in": "r²SCAN+rVV10", "starting_structure": "a calculated one from the Alexandria database"}, "values": {"refractive_index_at_long_wavelengths": 2.6, "electronic_permittivity": 6.78, "refractive_index_at_589_nm": 3.01, "refractive_index_at_589_nm_by_polarisation": {"at 8° from a": 2.67, "nearly perpendicular to the ab plane": 3.01, "along b": 3.34}, "birefringence_at_long_wavelengths": 0.351, "birefringence_at_589_nm": 0.668, "abbe_number": null, "onset_of_direct_absorption_at_1_per_μm_eV": 1.54, "onset_above_band_gap_eV": 0.24, "onset_of_direct_absorption_at_10_per_μm_eV": 1.82, "direct_absorption_at_589_nm_per_μm": 19, "efficiency_of_an_ideal_solar_cell_0.5_μm_thick_by_direct_absorption_percent": 26.3}, "ground_state": {"method": "r²SCAN+rVV10", "program": "dft", "energy_above_hull_meV_per_atom": 67, "magnetic_order": "none"}, "notes_on_the_results": {"notes": ["Every transition is moved up by 0.69 eV, which makes the least direct gap 1.41 eV, as in HSE06. The band gap in HSE06 is 1.30 eV, and without phonons nothing is absorbed between the two.", "The transition across r²SCAN+rVV10's least direct gap, at Γ, is forbidden or nearly so: its Kane energy 2|p|²/m is under 0.01 eV. The first transition at that point whose mean Kane energy is 1 eV or more lies 2.21 eV higher.", "Some polarisation reaches 1 per μm at 1.53 eV, and at 1.63 eV all of them do, a spread of 0.10 eV. The first polarisation lies along b and the last at 28° from a, 90° apart.", "Up to 8 eV, the mean ε₂, smoothed by 0.1 eV, has peaks of 5.9 at 2.2 eV, 6.1 at 4.0 eV and 7.1 at 6.7 eV.", "Light of 589 nm lies above the direct gap, so the index there is the real part of a complex one, which we haven't tested and which can change fast with the wavelength. The mean index doesn't rise from 656 nm to 486, where it is 3.20 and 2.51, so it has no Abbe number.", "Sunlight (AM1.5G) offers 35.9 mA/cm² above the band gap of 1.30 eV, of which a film 500 nm thick on a mirror, with no reflection at its front, absorbs 28.7 by direct transitions. With only the radiative loss of a perfect absorber with that gap, a film's efficiency would be 26.3%.", "Spin–orbit coupling, which is left out, narrows the least direct gap by 0.33 eV, and may move the onsets by as much. A solar cell's efficiency could be far from this one.", "The remaining notes are on the crystal's structure and ground state.", "Its Ce comes out tetravalent, with no moment, which is doubtful in a compound without N, O, F or Cl: in our tests Ce was trivalent in all 30 such compounds that had a gap and a measured structure, though most of their formulas ask for that. So the real crystal, if it exists, may have moments on Ce, and then a narrower gap or none, whatever the method's usual error."]}, "run_times": {"this_property": ["HSE06 single point with band energies (12 atoms, 48 k-points, bands at 4 k-points): 3.9 min on 32 vCPUs (Intel Xeon).", "r²SCAN+rVV10 single point with independent-particle optics (12 atoms, 72 k-points, 36-point k-mesh for the optics, 174 bands, k·p interpolation between the k-points): 74 s on 16 vCPUs (Intel Xeon).", "r²SCAN+rVV10 single point with independent-particle optics (12 atoms, 72 k-points, 1 k-point for the optics, 46 empty bands): 89 s on 16 vCPUs (Intel Xeon).", "Together these used 2.8 vCPU-hours."]}}